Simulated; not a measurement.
{"formula": "InOF", "space_group": "Fddd", "property": "core-level shift in X-ray photoemission", "of": {"line": "In 3d", "reference": "indium, in space group 139"}, "method": {"name": "r²SCAN without spin–orbit coupling, with a core electron taken out of one atom in a supercell of 48 atoms, and the valence electrons relaxed (ΔSCF). Our own script subtracts the reference crystal's result", "program": "VASP 6.6.1, with our DFT code and pydefect 0.10.1 for a charged supercell's images", "known_error": "In our tests on 16 lines of oxides with a gap, 11 shifts were 0.4 to 1.5 eV above the measured ones, by 1.1 on average, and the others, which were Ti's and those of the narrow-gap Bi₂O₂Se, were up to 0.8 below them."}, "notes": ["The hole leaves the supercell charged. The screening part includes a correction of +0.70 eV for its periodic images, with the electrons' permittivity of 3.4 to 3.5 that our DFT code gives in r²SCAN.", "Counted from the valence band's top, as the known error's measurements of such crystals are too, a shift tells as much of that top as of the atom's charge. Counted from the Fermi level, as most spectra are, the line would lie higher by up to that top's real distance from the conduction band. The top is r²SCAN's, whose error differs between kinds of state, so a small shift between two crystals with unlike tops may be the functional's.", "A positive shift is a higher binding energy than the reference's. The initial-state part is from the level's depth in the ground state, and the screening part is positive where the hole is screened less well than in the reference. Satellites, vibrations and surfaces are left out.", "The level's depth is from the crystal's own cell, and the screening part from two runs of the supercell with the same settings, with the hole and without. There the hole's atom is a species of its own, and the others may have softer PAW files.", "The reference was calculated at its measured structure.", "The remaining notes are on the crystal's structure and ground state.", "The gap of an oxide of Zn, Cd, In or tetravalent Sn in r²SCAN is often half the real one."], "values": {"binding_energy_from_the_valence_band_top_eV": 442.81, "binding_energy_shift_eV": -1.09, "initial_state_part_eV": -3.08, "screening_part_eV": 1.98, "counted_from": "the valence band's top", "reference_counted_from": "the Fermi level"}, "structure": {"origin_choice": 2, "cell": {"a": 7.06, "b": 8.392, "c": 10.225}, "sites": [["In", "16f", 0.125, 0.4246, 0.125], ["O", "16g", 0.125, 0.125, 0.4884], ["F", "16c", 0, 0, 0]], "relaxed_in": "r²SCAN", "starting_structure": "a measured one from the Crystallography Open Database"}, "ground_state": {"method": "r²SCAN", "program": "our DFT code", "energy_above_hull_meV_per_atom": 0, "magnetic_order": "none"}, "run_times": {"this_property": ["Our DFT code, r²SCAN DFPT permittivity and Born charges with their ground state (12 atoms, 128 k-points, 128-point k-mesh for the field's response in a reduced basis): 2.4 min on 16 vCPUs (AMD EPYC).", "pydefect, image-charge correction: 2 s on 4 vCPUs (AMD EPYC).", "Its runs, timed or not, include those on its reference."]}}